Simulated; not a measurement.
{"formula": "ZnMnIrO6", "space_group": "P-31c", "property": "refractive index and optical absorption", "method": {"name": "r²SCAN+U by independent particles, moved to HSE06's gap, without excitons, local fields, phonons or spin–orbit coupling", "program": "dft", "known_error": "We have no test on magnets, and in our tests on 54 other crystals with direct gaps over 1.2 eV, it missed the refractive index measured below the gap by 3% on average."}, "notes": ["Spin–orbit coupling, which is left out, may change the gap and this spectrum.", "The onsets share the error of HSE06's gap. In our tests on 44 magnetic insulators of 3d metals, HSE06 missed the measured gap, mostly an edge of absorption, by 0.7 eV on average, and was usually too wide.", "The remaining notes are on the crystal's structure and ground state.", "r²SCAN+U can choose the wrong magnetic order, or give one to a crystal that really has none."], "caution": "Some of these results are doubtful; see the notes after them.", "structure": {"cell": {"a": 4.955, "c": 8.821}, "sites": [["Zn", "2b", 0, 0, 0], ["Mn", "2c", "1/3", "2/3", 0.25], ["Ir", "2d", "2/3", "1/3", 0.25], ["O", "12i", 0.0053, 0.3554, 0.1331]], "relaxed_in": "r²SCAN+U (U = 1.7 eV on Mn)", "starting_structure": "a calculated one from the Alexandria database"}, "values": {"refractive_index_at_long_wavelengths": 3.07, "electronic_permittivity": 9.43, "refractive_index_at_589_nm": 3.81, "refractive_index_at_589_nm_by_polarisation": {"across c": 3.99, "along c": 3.43}, "birefringence_at_long_wavelengths": 0.426, "birefringence_at_589_nm": 1.17, "abbe_number": null, "onset_of_direct_absorption_at_1_per_μm_eV": 1.72, "onset_above_band_gap_eV": 0.11, "onset_of_direct_absorption_at_10_per_μm_eV": 1.77, "direct_absorption_at_589_nm_per_μm": 27, "efficiency_of_an_ideal_solar_cell_0.5_μm_thick_by_direct_absorption_percent": 26.3}, "ground_state": {"method": "r²SCAN+U", "program": "dft", "energy_above_hull_meV_per_atom": 63, "magnetic_order": "antiferromagnetic", "kind_of_order_is_decided_in_this_method": false}, "notes_on_the_results": {"notes": ["Every transition is moved up by 1.01 eV, which makes the least direct gap 1.72 eV, as in HSE06. The band gap in HSE06 is 1.61 eV, and without phonons nothing is absorbed between the two.", "The transition across r²SCAN+U's least direct gap is forbidden or nearly so: its Kane energy 2|p|²/m is under 0.01 eV. No transition at that point up to 3.0 eV higher has a mean Kane energy of 1 eV. But absorption is strong just above that gap, so the transition across the least direct gap doesn't describe the edge.", "The polarisations' onsets lie close together: their spread, from where one reaches 1 per μm to where all do, is 0.02 eV.", "Up to 9 eV, the mean ε₂, smoothed by 0.1 eV, has peaks of 11 at 2.3 eV, 5.5 at 5.1 eV and 6.4 at 7.6 eV.", "Light of 589 nm lies above the direct gap, so the index there is the real part of a complex one, which we haven't tested and which can change fast with the wavelength. The mean index doesn't rise from 656 nm to 486, where it is 3.71 and 2.90, so it has no Abbe number.", "Sunlight (AM1.5G) offers 25.2 mA/cm² above the band gap of 1.61 eV, of which a film 500 nm thick on a mirror, with no reflection at its front, absorbs 21.9 by direct transitions. With only the radiative loss of a perfect absorber with that gap, a film's efficiency would be 26.3%. That is as uncertain as the absorption near the edge.", "The shift exceeds the gap that it corrects, so the strength of the absorption near the edge is uncertain. Where that absorption is strong, the index is uncertain too, even at long wavelengths. In a magnet one shift for all transitions is crude, and those within an ion's own shell, which colour many such crystals, are missing. Its magnetic order, with its orbitals, has less symmetry than the given structure, and so adds to any difference between polarisations. Domains, or warmth, would average that part out. If p, d or f levels of Ir form a band edge, spin–orbit coupling mixes them, which can brighten a weak or forbidden transition, though not one that parity forbids.", "The order of its spins splits polarisations that the given structure makes alike, so the spread of the onsets is unsure, and the birefringence may owe something to that order.", "HSE06 can hold up moments and open a false gap in a compound of a 4d or 5d metal that is really a metal, as many ruthenates and molybdates are.", "The remaining notes are on the crystal's structure and ground state.", "The magnetic order is undecided, since the states that were compared may fill their orbitals differently.", "The crystal has moments on Ir, which has no U, and in our tests on such compounds the gap in r²SCAN+U was typically a third of HSE06's.", "The ground state leaves out spin–orbit coupling, which is strong on Ir, and can change or remove the moments, and with them the order and any gap.", "A further run with spin–orbit coupling ended with markedly other moments than the ground state's, which may or may not be the coupling's doing."]}, "run_times": {"this_property": ["HSE06 single point with band energies (36 atoms, 24 k-points, bands at 9 k-points, spin-polarised): 2.3 min on 16 vCPUs (AMD EPYC).", "r²SCAN+U single point with independent-particle optics, 2 runs (36 atoms, 108 k-points, spin-polarised): 60 s (1 k-point for the optics, 84 empty bands) and 68 min (130 empty bands, k·p interpolation between the k-points) on 16 vCPUs (AMD EPYC).", "Together these used 19 vCPU-hours."]}}